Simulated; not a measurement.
{"fragment": "SiHBr3", "formula": "SiHBr3", "face": "W(110)", "about": "Part of a network of reactions for the thermal atomic layer deposition of W on itself. The slab was cut from the crystal at rev-vdW-DF2's lattice (a = 3.172 Å), and is 6.7 Å thick, with its lowest 50% of atoms held. In rev-vdW-DF2's tests of this slab with Cl, CO and an adatom, a finer k-mesh than the energies' moved an energy of adsorption by up to 0.04 eV (2.1%), a wider cell (where the site was the same) by 0.010 eV (0.5%), and more held layers by 0.02 eV (0.8%), where the percentages are of those energies' mean size.", "method": "Plane-wave PAW DFT. rev-vdW-DF2 made the structures and vibrations, from starts that learned potentials proposed, and r²SCAN+rVV10, optB88-vdW and RPBE are single points on those structures. optB88-vdW is close kin to rev-vdW-DF2, so their agreement shows little, and RPBE has no dispersion, so it binds large fragments too weakly. A star marks what is adsorbed. Each fragment is alone in its cell on a clean face, where a film that grows is crowded and rough. Energies are electronic, with no zero-point energy unless they say so. The slab is W64, with its lowest 32 atoms held, in a cell of 1.14 nm² by 25 Å, with a dipole correction. Its k-mesh is 3×3 for structures and 3×3 for energies, which are extrapolated from a Gaussian smearing of 0.2 eV. Each energy had a search for lower electronic states. rev-vdW-DF2's also tested for a magnet, and the other methods have spin only where it found one. Free molecules and solids were relaxed in rev-vdW-DF2 too, in cells and meshes of their own, and each method has one cutoff for them and the slab. Atoms count as bonded within 1.22 times the sum of their covalent radii plus 0.1 Å, and hollows of different stacking aren't told apart. Wavenumbers are with the slab held still, so by the reduced mass the stretch of a bond to one of its atoms is too low, by up to about half where that atom is much the lighter.", "search": "The learned potential PET-MAD relaxed 112 starts, which were made by bringing the free molecule down onto the face, so a form that lies behind a barrier isn't among them. It then tried 64 changes to the lowest. Another learned potential relaxed 144 more starts. DFT relaxed 5 of the proposed structures.", "known_errors": ["Against 9 binding energies of H, O and small molecules on Ru, Rh and Ir, derived from measurements, the mean absolute error was 0.33 eV (29% of the mean size) in rev-vdW-DF2, 0.49 (43%) in r²SCAN+rVV10, 0.33 (29%) in optB88-vdW and 0.29 (25%) in RPBE. In rev-vdW-DF2, all of them were too strong. RPBE's error is mostly that of NH₃ and two alkanes, which it binds too weakly or not at all. In rev-vdW-DF2, 7 differences between them of over 0.2 eV (0.61 on average) were 25% off, and 100% had the right sign. So rev-vdW-DF2 missed our pass mark (0.2 eV and 25%, with differences under 50% off and 85% right in sign). Trends between faces are barely tested. No measured case had a halogen, a precursor or a large ligand, or was on Mo or a compound.", "A random 75 early fragments were searched again, about three times as hard and from another seed. In rev-vdW-DF2 that found a state over 0.1 eV lower (3% of a mean formation energy) in 6 of them, by at most 0.8 eV. The larger ones among them had had about 50 to 65 starts on PET-MAD, where later ones have 112."], "first_starts_that_became_something_else_on_PET-MAD": {"SiBr* + 2 Br* + H*": 70, "SiHBr* + 2 Br*": 2, "SiBr3* + H*": 1}, "adsorption_energy_eV": {"reaction": "SiHBr3(g) → SiHBr3*", "rev-vdW-DF2": -0.93, "r²SCAN+rVV10": -1.05, "optB88-vdW": -0.93, "RPBE": 0.4, "range": "1.45 eV, 175% of their mean size (0.12 eV without RPBE)", "signs": "differ, but only by RPBE's"}, "formation_energy_eV": {"reaction": "3 HBr(g) + SiH4(g) → SiHBr3* + 3 H2(g)", "rev-vdW-DF2": -3.22, "r²SCAN+rVV10": -3.46, "optB88-vdW": -3.29, "RPBE": -1.65, "range": "1.81 eV, 62% of their mean size (0.24 eV without RPBE)", "signs": "agree"}, "desorption": {"about": "Whole, by detailed balance with an ideal gas, assuming that every collision sticks with no barrier, on 15 sites a nm². It may react sooner. The adsorbate's atoms vibrate harmonically on a rigid slab, with imaginary modes and those under 50 cm⁻¹ raised to that, which understates the entropy of what is loosely bound.", "°C": [200, 300, 400], "rev-vdW-DF2_zero_point_change_on_adsorbing_eV": -0.02, "free_energy_of_adsorption_at_10_Pa_eV": {"rev-vdW-DF2": [0.34, 0.59, 0.84], "r²SCAN+rVV10": [0.21, 0.46, 0.71], "optB88-vdW": [0.34, 0.59, 0.84]}, "log10_rate_constant_per_s": {"rev-vdW-DF2": [7.3, 8.8, 9.9], "r²SCAN+rVV10": [5.9, 7.7, 9.0], "optB88-vdW": [7.3, 8.8, 9.9], "range": [1.4, 1.1, 0.9]}, "unbound_at_this_structure_or_too_weakly_bound_for_a_rate_in": ["RPBE"]}, "in_rev-vdW-DF2": {"bonded": "Br to 1 W (×3)", "bonds_to_the_slab_Å": {"Br1–W(s)": [2.8], "Br4–W(s)": [2.83], "Br5–W(s)": [2.8]}, "own_bonds_Å": {"Br1–Si2": 2.27, "Si2–H3": 1.49, "Si2–Br4": 2.28, "Si2–Br5": 2.27}, "bader_charge_e": -0.18, "bader_charges_e": {"Br1": -0.62, "Si2": 2.27, "H3": -0.6, "Br4": -0.62, "Br5": -0.62}, "work_function_eV": {"clean": 5.02, "with_it": 3.97}, "d_band_centre_of_the_bonded_atoms_when_clean_eV": 0.0, "largest_move_of_a_slab_atom_Å": 0.06, "wavenumbers_cm-1": "29 35 42 66 74 78 94 101 143 245 349 363 561 585 2110", "structure_Å": "Br1 0.00 0.00 2.83; Si2 -0.22 -2.10 3.67; H3 -0.25 -2.08 5.17; Br4 1.49 -3.31 2.80; Br5 -2.13 -3.01 2.83; W(s) 0.08 -0.35 0.05; W(s) 1.00 -2.96 0.04; W(s) -1.77 -2.97 0.05"}, "doubts": ["Some of these results are doubtful; see the notes after them."], "notes_on_the_results": {"doubts": ["In DFT 2 of its 5 starts didn't stay whole, and the lowest of those became SiBr* + 2 Br* + H*, so this minimum may be a high and short-lived one, whose energy is no guide to how strongly the face binds it."]}, "run_times": ["a search for a fragment's poses with the learned potential PET-MAD (69 atoms): 549 s on 16 vCPUs (Intel Xeon).", "relaxations with a learned potential, and not DFT (69 atoms): 21 s on one shared H100.", "rev-vdW-DF2 relaxation of a slab, 6 runs (64 to 69 atoms): 78 to 1,576 s each on 16 vCPUs (AMD EPYC, Intel Xeon).", "rev-vdW-DF2 single point on a slab, with a search for lower electronic states, 3 runs (64 to 69 atoms): 122 to 689 s each on 16 vCPUs (AMD EPYC, Intel Xeon).", "r²SCAN+rVV10 single point on a slab, with a search for lower electronic states, 2 runs (64 to 69 atoms): 151 to 720 s each on 16 vCPUs (AMD EPYC, Intel Xeon).", "optB88-vdW single point on a slab, with a search for lower electronic states, 2 runs (64 to 69 atoms): 45 to 109 s each on 16 vCPUs (AMD EPYC, Intel Xeon).", "RPBE single point on a slab, with a search for lower electronic states, 2 runs (64 to 69 atoms): 29 to 76 s each on 16 vCPUs (AMD EPYC).", "rev-vdW-DF2 force constants of an adsorbate by finite differences in the DFT code (69 atoms): 832 s on 16 vCPUs (AMD EPYC)."]}